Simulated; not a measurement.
{"formula": "LuPa2O6", "space_group": "Immm", "property": "band gap", "method": {"name": "HSE06, without phonons or spin–orbit coupling", "program": "dft", "known_error": "In our tests HSE06 and r²SCAN disagreed on which magnets are half-metals, as on Co₂MnSi and Co₂FeSi, and we have no test of one spin's gap against measurement."}, "notes": ["HSE06 exaggerates a metal's splitting of the spins, and can make a half-metal of one that really has no such gap, or no moments.", "The calculation keeps the crystal's symmetry, so it could miss a gap that needs orbitals or charges to order, or atoms to pair.", "The remaining notes are on the crystal's structure and ground state.", "Few compounds of Pa have been made, so a missing competing phase is likelier than usual.", "A partly filled 5f shell has several states in r²SCAN, and a calculation can end in one that is up to 0.1 eV per atom above the lowest, with another gap and another ranking of the magnetic orders.", "r²SCAN can give a metal moments that are too large, or that the real one lacks, and can choose the wrong order."], "caution": "The crystal's structure or ground state is in some doubt; see the notes after the results.", "values": {"band_gap_eV": 0.0, "gap_of_one_spin_eV": 5.26, "sizes_of_the_largest_moments_within_atomic_spheres_μB": {"Pa": 0.4}}, "structure": {"cell": {"a": 3.829, "b": 5.369, "c": 11.34}, "sites": [["Lu", "2a", 0, 0, 0], ["Pa", "4i", 0, 0, 0.336], ["O", "4h", 0, 0.2481, 0.5], ["O", "8l", 0, 0.2508, 0.168]], "relaxed_in": "r²SCAN", "starting_structure": "a calculated one, made by putting other elements into a structure from the Materials Project or the Crystallography Open Database and relaxing it with the learned potential PET-OMat"}, "ground_state": {"method": "r²SCAN", "program": "dft", "energy_above_hull_meV_per_atom": 0, "band_gap_eV": 0.0, "band_gap_with_spin_orbit_eV": 0.0, "magnetic_order": "ferromagnetic"}, "notes_on_the_results": {"notes": ["It is a half-metal in HSE06: the minority spin has a gap of 5.26 eV, with the Fermi level about 4.5 eV above the gap's lower edge.", "In r²SCAN it is a half-metal too.", "The remaining notes are on the crystal's structure and ground state.", "The ground state's moments on protactinium are the spins alone, without the orbital moments that spin–orbit coupling brings. The real moments on protactinium, and their order, may be quite different, or they may vanish.", "r²SCAN puts the filled 5f levels of protactinium too high and the empty ones too low, which can close a gap, and then makes its magnetic order unreliable. Such salts are usually insulators, so the real crystal may well have a gap.", "Spin–orbit coupling takes the ground state's density of states at the Fermi level from 0.33 to 0.60 per eV per atom. So large a change may come from a sharp peak, and is then unreliable."]}, "run_times": {"this_property": ["HSE06 single point with band energies, 2 runs (9 atoms, 135 k-points, bands at 11 k-points, spin-polarised): 5.6 to 13 min each on 16 vCPUs.", "PBEsol+U single point, 3 runs (9 atoms, 32 k-points, spin-polarised): 7 to 9 s each on 4 vCPUs, summing to 24 s.", "PBEsol+U search for the lowest filling of the orbitals (9 atoms, 32 k-points, spin-polarised, light settings): 3.6 min on 4 vCPUs (AMD EPYC 7571).", "Together these used 5.3 vCPU-hours."]}}